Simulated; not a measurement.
{"material": "amorphous Bi₅₈Hf₂₄Ta₁₈ oxide", "nominal_atomic_percent": {"Bi": 20.71, "Hf": 8.57, "O": 64.29, "Ta": 6.43}, "how_its_cells_were_made": "The learned potential PET-MAD-S 1.6 cooled 6 melts of about 100 atoms (starting temperature 3600 to 4500 K) at 80 to 98 K/ps, with its pressure corrected to DFT's, to 45% of their starting temperature, and then to 300 K in a few ps. VASP, in r²SCAN+rVV10 without spin, then relaxed each glass's atoms and volume at 0 K. Springs kept the hot anions from pairing. So fast a quench leaves more disorder than a real glass has, and the composition may really crystallise or unmix.", "cell": "Number 2 of 6. One cell's values scatter about the glass's.", "atoms_in_the_cell": {"Bi": 21, "Hf": 8, "O": 65, "Ta": 7}, "structure": {"method": "A learned potential's quench, last relaxed in r²SCAN+rVV10 by our DFT code.", "cubic_cell_side_angstrom": 11.704, "positions_angstrom": {"Bi": [[7.79, 7.67, 1.21], [4.64, 6.48, 0.2], [7.1, 11.52, 8.8], [3.2, 6.78, 8.56], [8.62, 4.33, 5.45], [4.11, 9.71, 1.45], [2.55, 8.05, 4.12], [1.73, 4.12, 2.82], [8.89, 6.05, 9.76], [4.72, 10.29, 6.52], [9.49, 2.12, 2.86], [2.16, 10.45, 10.14], [3.41, 1.73, 7.72], [9.81, 7.5, 4.34], [8.39, 11.5, 0.41], [0.51, 4.13, 9.06], [5.99, 4.12, 2.69], [3.84, 4.84, 5.5], [0.77, 11.15, 2.14], [0.01, 2.15, 6.11], [3.39, 0.95, 3.58]], "Hf": [[5.95, 7.28, 4.21], [7.82, 8.57, 6.91], [9.37, 2.22, 8.62], [1.39, 10.89, 6.35], [1.5, 6.47, 0.37], [6.37, 8.45, 9.91], [11.48, 8.0, 7.66], [9.95, 11.12, 6.93]], "O": [[10.92, 2.63, 10.09], [5.3, 0.41, 7.44], [9.0, 0.84, 10.21], [11.32, 5.93, 7.59], [6.09, 4.1, 0.21], [9.74, 7.0, 11.62], [10.52, 3.48, 7.55], [11.69, 5.28, 11.38], [0.72, 3.8, 5.06], [1.38, 2.58, 7.89], [8.67, 10.08, 8.07], [10.84, 0.65, 8.38], [10.28, 7.94, 9.32], [6.17, 9.54, 8.11], [1.99, 5.23, 7.1], [8.89, 4.54, 0.0], [7.2, 6.77, 10.83], [0.26, 6.17, 2.04], [6.26, 8.88, 5.58], [9.21, 6.28, 2.42], [9.82, 2.68, 5.0], [3.7, 2.32, 9.84], [8.47, 10.4, 5.48], [7.89, 11.6, 2.88], [4.14, 7.01, 5.31], [7.23, 8.8, 3.18], [10.35, 5.56, 5.0], [7.92, 3.4, 9.42], [2.61, 10.56, 3.19], [8.61, 1.03, 7.21], [11.34, 11.37, 5.41], [11.66, 10.01, 7.53], [1.33, 0.71, 10.45], [4.1, 1.51, 1.19], [0.54, 8.26, 0.02], [2.1, 10.62, 0.62], [4.46, 7.95, 9.88], [5.75, 8.44, 0.36], [2.86, 5.33, 1.4], [0.51, 7.45, 5.64], [7.89, 6.99, 5.16], [3.63, 3.52, 3.74], [7.5, 7.33, 8.42], [5.54, 11.24, 4.62], [5.86, 5.19, 4.6], [2.08, 5.69, 4.4], [6.39, 1.48, 10.91], [7.32, 10.1, 10.57], [10.64, 3.7, 2.03], [4.2, 11.22, 10.62], [11.19, 10.42, 10.3], [3.1, 7.91, 0.88], [7.99, 3.67, 3.48], [2.43, 9.4, 5.76], [1.6, 8.05, 8.53], [4.53, 8.47, 3.25], [8.12, 2.17, 1.11], [10.66, 0.54, 0.57], [9.5, 9.53, 0.67], [2.51, 11.48, 8.01], [9.79, 8.25, 6.48], [6.14, 6.28, 2.25], [2.54, 5.96, 10.38], [1.45, 1.35, 2.73], [2.39, 0.82, 5.57]], "Ta": [[7.18, 10.46, 4.12], [4.52, 1.28, 11.14], [0.56, 5.56, 5.9], [10.39, 5.35, 1.18], [10.63, 8.76, 11.06], [11.19, 0.72, 10.44], [7.54, 3.18, 11.33]]}}, "density": {"method": "The volume that VASP's r²SCAN+rVV10 gave after the learned potential's quench.", "known_error": "It was 4% from the measured density (root mean square) in 45 oxide glasses and dense films.", "g_per_cm3": 8.41}, "thermal_conductivity": {"method": "Calculated by the harmonic theory of Allen and Feldman, in r²SCAN+rVV10 without spin, by our plane-wave PAW DFT code. That relaxed the cell's atoms again at its volume, to 0.003 eV/Å, and found its force constants by perturbation theory, at 500 eV and Γ. They were interpolated to 4×4×4 wavevectors, with the long-ranged forces of the Born charges. A mode's diffusivity sums its couplings to the others by the heat flux, and we gave that sum's delta function a Gaussian's standard deviation of 0.88 meV, which is four spacings of the lower half of the modes. The modes have Bose–Einstein statistics, and the structure is frozen at every temperature. Anharmonicity, the long free paths of sound waves, any electrons' heat and a film's interfaces are left out.", "known_error": "It usually reads low, and it failed its check on films. For about 55 bulk oxide glasses at room temperature, it gave a median 0.8 of the measured value, and 0.65 to 1.1 for eight in ten. About a quarter of those were measured as diffusivities, which we multiplied by our own heat capacities. For 19 oxide and nitride films the median was 0.8 too, but that range was 0.5 to 1.6, and it predicted the changes between one laboratory's films no better than assuming none. In–Zn and In–Ga–Zn oxides read 0.45 to 0.75, and no oxide of Hf or Zr could be checked. Other temperatures are nearly unchecked, and the cold values can be much lower still, as Si₃N₄'s was at 100 K.", "at_300_k_w_per_m_k": 0.585, "along_x_y_and_z_at_300_k_w_per_m_k": [0.634, 0.525, 0.597], "by_temperature_w_per_m_k": {"100 K": 0.31, "150 K": 0.416, "200 K": 0.494, "250 K": 0.548, "300 K": 0.585, "400 K": 0.631, "500 K": 0.657, "600 K": 0.671}}, "dielectric_response": {"method": "Perturbation theory in r²SCAN+rVV10 by our DFT code, on a shifted 2×2×2 mesh, with the ions' part from the harmonic modes at Γ. One soft mode can dominate that part in a cell.", "known_error": "These weren't themselves checked against measurements. In 356 oxide cells both constants were a median 2% above those of a method in VASP, whose static constant erred by about 25% against measured oxides. That one was 1.6 to 1.8 times too high for five of nine films with much La or Zr, and only 0.4 to 0.6 of the four highest measured constants, those of Nb₂O₅, SrTa₂O₆, LaLuO₃ and a bismuth borate.", "electronic_dielectric_constant": 4.75, "static_dielectric_constant": 32.6, "mean_born_charges_e": {"Bi": 4.19, "Hf": 4.96, "O": -2.56, "Ta": 5.53}}, "run_times": ["r²SCAN+rVV10 relaxation, perturbation theory with a field and Allen–Feldman sums in our DFT code (101 atoms): 834 s on 16 vCPUs (AMD EPYC)."]}